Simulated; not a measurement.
{"formula": "MnZr(BO3)2", "space_group": "R-3", "property": "surface energy and band edges", "of": {"face": "(0 0 0 1)", "termination": "half a plane of Mn, with BO3 at 1.32 Å beneath it as cut"}, "method": {"name": "r²SCAN+U (U = 1.7 eV on Mn) on a slab, with HSE06 for the band edges that are marked so", "program": "dft", "known_error": "Magnets with a gap are untested, and on ten faces of other crystals ionisation energies were on average 0.8 eV too low in r²SCAN and 0.4 eV off in HSE06, and up to 1.7 and 1.1 too low. No slab in those tests had a U."}, "notes": ["The slab was started in the crystal's magnetic order, and no other was tried at the face.", "The band edges are the crystal's own, and leave out the face's states in the gap.", "The moments are sizes, for each element's outermost atoms, however deep those lie. Each is within a sphere whose radius is about 0.4 of its atom's shortest bond, so a change in that bond at the face changes the value by that alone.", "The cut leaves half of one plane on each side, and a face that ends in a whole plane can have very different values.", "The cut breaks 14.9 Mn–O (2.22 Å) bonds per nm², for the two new faces together.", "With a U, the d or f electrons at a face may have several states, and no other was sought.", "The slab is bare and stoichiometric. A learned potential (PET-OMat) chose its cut and starting positions, from which r²SCAN+U relaxed it, with its middle held. A reconstruction may have been missed.", "The remaining notes are on the crystal's structure and ground state.", "In our tests on oxides of divalent Mn or Ni, the gap in r²SCAN with a U was mostly too narrow, by up to 1.8 eV.", "r²SCAN+U can choose the wrong magnetic order, or give one to a crystal that really has none."], "structure": {"cell": {"a": 4.829, "c": 15.471}, "sites": [["Mn", "3a", 0, 0, 0], ["Zr", "3b", 0, 0, 0.5], ["B", "6c", 0, 0, 0.2487], ["O", "18f", 0.0137, 0.2917, 0.2478]], "relaxed_in": "r²SCAN+U (U = 1.7 eV on Mn)", "starting_structure": "a calculated one from the Open Quantum Materials Database", "slab": {"atoms": 60, "thickness_A": 15.5, "surface_cell": {"a": 4.83, "b": 8.36, "gamma": 90.0}}}, "values": {"surface_energy_J_per_m2": 0.92, "ionisation_energy_eV": 5.01, "electron_affinity_eV": 1.32, "ionisation_energy_hse06_eV": 5.69, "electron_affinity_hse06_eV": 0.92, "gap_at_face_eV": 3.01, "empty_surface_states_below_conduction_bottom_eV": 0.68, "tensile_surface_stress_averaged_over_directions_N_per_m": -3.1, "outer_atoms_move_out_from_slab_middle_A": {"Mn": -0.67}, "moment_within_spheres_of_topmost_atoms_μB": {"Mn": 3.95}, "their_moment_within_spheres_in_the_crystal_μB": {"Mn": 4.33}}, "ground_state": {"method": "r²SCAN+U", "program": "dft", "energy_above_hull_meV_per_atom": 9, "magnetic_order": "antiferromagnetic"}, "run_times": {"this_property": ["The learned potential PET-OMat, first guess at the structure, which DFT may not use (20 atoms): 10 s on 4 vCPUs (AMD EPYC).", "The learned potential PET-OMat, screening and relaxations of candidate slabs, 4 runs: from 2.3 min (at most 96 atoms, 1 face) to 11 min (at most 200 atoms, 6 faces) on 16 vCPUs, summing to 20 min.", "r²SCAN+U relaxation in a fixed cell, 6 runs (spin-polarised, cell with vacuum): from 59 s (60 atoms, 6 k-points, 6 steps) to 1.9 min (100 atoms, 6 k-points, 6 steps) on 16 vCPUs, summing to 8.8 min.", "r²SCAN+U single point, 12 runs (spin-polarised): from 9 s (20 atoms, 81 k-points) to 3.1 min (100 atoms, 12 k-points, cell with vacuum) on 16 vCPUs, summing to 12 min.", "r²SCAN+U single point with band energies, 4 runs (spin-polarised): from 11 s (20 atoms, 48 k-points, bands at 1 k-point) to 4.2 min (120 atoms, 9 k-points, bands at 14 k-points, cell with vacuum) on 16 vCPUs (Intel Xeon), summing to 11 min.", "r²SCAN+U single point with band energies (20 atoms, 24 k-points, bands at 1 k-point, spin-polarised): 16 s on 4 vCPUs (Intel Xeon).", "HSE06 single point with band energies (20 atoms, 24 k-points, bands at 2 k-points, spin-polarised): 52 s on 16 vCPUs (Intel Xeon).", "HSE06 single point, 3 runs (spin-polarised, cell with vacuum): from 2.2 min (60 atoms, 6 k-points) to 4.7 min (80 atoms, 4 k-points) on 16 vCPUs, summing to 9.4 min.", "Together these used 17 vCPU-hours.", "These runs were for 3 cuts of its faces together."]}}